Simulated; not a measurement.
{"property": "core-level binding energies and their shifts (XPS)", "surface": "bare C54-TiSi₂(001)", "species": "NH (imidogen), adsorbed whole. Its N is bonded to 2 Si and 2 Ti of the surface.", "structure_from": "r²SCAN+rVV10 in our DFT code relaxed it, after a search with a learned potential. It's the lowest structure found in which the adsorbate stays whole, and its reactions, which may lead lower, weren't searched for. In that functional it lies at -5.59 eV from the clean slab and the free adsorbate.", "series": ["Core levels after adsorption of NHx on bare C54-TiSi₂(001), changing the number of H", "Core levels after adsorption of NH on bare silicides and aluminides, changing the compound"], "slab": "The slab was cut from the bulk crystal, with 4 atomic layers. The lowest 2 are held at the bulk's places. Here its cell has 32 Ti, 64 Si, N and H in all, on 1.57 nm², which makes 0.64 of the added species per nm². This four-layer slab takes a slight (2×1) distortion, which is calculated and not a measured one. The clean face is metastable, as a rearranged form of a slab of 96 atoms lies about 1.1 eV lower in r²SCAN+rVV10.", "definition": "A binding energy is the energy that takes one electron out of that atom's core shell, with the other electrons relaxed and the nuclei held, as in the main line of an X-ray photoelectron spectrum (XPS). It counts from the Fermi level. For a shift from a gas, the clean face's work function is added. A shift is this line less the other, so that a positive one is a higher binding energy. Its initial-state part is the change in the depth of the shell's Kohn–Sham level without a hole, and its final-state part is the rest, which is negative where the hole is better screened. Satellites, multiplets and vibrations are left out.", "method": "Plane-wave PAW DFT in VASP 6.6.1, in r²SCAN, RPBE and PBEsol, all on that one structure, with a cutoff of 450 eV, real-space projectors, Gaussian smearing of 0.15 eV, a Γ-centred 3×3 mesh, and the Coulomb kernel cut off across the vacuum. The PAW files are Ti_sv, Si_GW, N_GW and H. Each energy is the difference of two self-consistent total energies, with and without the hole (ΔSCF). The hole is spherical and has no spin, and the rest of the core is frozen. The runs have no spin. The electron goes to the Fermi level. Our own classical correction, for a charge and its mirror image with the calculated dipole, takes out the repulsion of the hole's periodic images. Charges are Bader's, from critic2, and count the hole's own. They're only a rough guide to a shift, since a hole makes its atom's basin swell, and the border between two atoms of one element moves easily. So a species' gain of Bader electrons overstates what the hole draws from the slab, most of all where its atom is bonded to the surface. A bond here is a distance within about 0.4 Å of the sum of two covalent radii.", "scale": "The calculation gives only differences, so each functional is made to match one measured line of each element, which no shift depends on: N 1s at 405.52 eV in NH3 gas (as given by Jana and Herbert, 2023); Ti 2p3/2 at 453.8 eV from the Fermi level in titanium (as given by the X-Ray Data Booklet); Si 2p3/2 at 107.1 eV in SiH4 gas (our estimate from the 107.3 eV that Ozaki et al., 2016 give for Si 2p, which we take for the doublet's centre).", "known_errors": "Our lab check was on faces of metals, clean and with atoms or small molecules. r²SCAN missed 19 measured shifts of the substrate's own top atoms by 0.07 eV on average, or 20% of their mean size (RPBE by 0.06 eV and PBEsol by 0.06 eV), and by 0.1 at most, and had the right sign in 15 of the 15 of 0.2 eV or more. It missed 34 binding energies by 0.20 eV on average, or 0.05% (RPBE by 0.26 eV and PBEsol by 0.27 eV), and by 0.7 at most. In a change of those from one species or surface to another it missed by 0.29 eV, or 23% of the changes' mean size. That met our own marks. It had no case like this one, with such a species on this sort of substrate, so these values' errors may be larger. The scale of Ti is set in a metallic crystal, and carries over to other materials less well. On such scales r²SCAN's binding energies of gases were off from measurements by -0.1 to +0.1 eV for Sn, -1.2 to -0.3 eV for Ti, -1.1 to -0.3 eV for Cr, +0.3 to +0.4 eV for Fe and +0.2 to +0.9 eV for Co (at most 0.3%), and no other element was tested. A distance between such a line and another element's has that error too, and shifts between like compounds should be surer. On the molecules by which we chose the PAW files, r²SCAN's shifts differed on average from those of all-electron PySCF, whose whole core relaxes, by 0.04 eV for N (1%; 8 molecules; 0.02 eV in the final-state part alone), 0.09 eV for Ti (3%; 3 molecules; 0.10 eV in the final-state part alone) and 0.18 eV for Si (7%; 6 molecules; 0.11 eV in the final-state part alone). In tests on Al, Cu or Ru, a line moved by 0.02 eV on average and 0.07 at most with the holes twice as far apart, at the same coverage (6 holes, in PBEsol); by 0.01 eV on average and 0.02 at most with a finer k-mesh (6 holes, in PBEsol); by 0.04 eV on average and 0.14 at most with a cutoff of 600 eV and exact projectors (6 holes, in r²SCAN). At the top of a tall species the holes' distance moved one by 0.11 eV. No thicker slab of a metal was tested. No shift of a surface species from a free molecule was checked against measurements, and such a one also has the error of the face's vacuum level. The lines are for this coverage, and include the field of the species in the other cells. In three PBEsol tests outside metals, a quarter of the coverage moved a line by 0.14 to 0.37 eV, or 14 to 27% of the species' change to the vacuum level. A line also depends on its structure: bonds 0.02 Å shorter moved one molecule's Hf 4f by 0.22 eV.", "substrate": {"about": "Its own lines are of a hole in a supercell of 108 atoms of the bulk crystal, at the slab's calculated lattice. The scales' crystals have lattices of their own, so even a pure metal's line can differ a little from the one that sets its scale.", "binding_energy_eV": {"Ti 2p3/2": {"r²SCAN": 453.35, "RPBE": 453.39, "PBEsol": 453.36}, "Si 2p3/2": {"r²SCAN": 98.97, "RPBE": 99.08, "PBEsol": 99.16}}, "clean_face's_work_function_eV": {"r²SCAN": 3.76, "RPBE": 3.66, "PBEsol": 3.84}, "work_function_with_the_species_in_r²SCAN_eV": 3.59}, "lines": [{"line": "N 1s", "atom": "N1", "which_is": "N in NH, bonded to H, and to 2 Si and 2 Ti of the surface", "atoms_like_it_with_itself": 1, "bond_lengths_ang": {"H": [1.02], "surface Si": [1.83, 1.84], "surface Ti": [2.44, 2.53]}, "height_over_the_clean_face's_outermost_heavy_atom_ang": 0.8, "binding_energy_eV": {"r²SCAN": 398.68, "RPBE": 398.62, "PBEsol": 398.77}, "shifts": [{"from": "free NH3's N bonded to 3 H", "eV": {"r²SCAN": -3.08, "RPBE": -3.24, "PBEsol": -2.9}, "initial-state_part_in_r²SCAN_eV": 1.68, "final-state_part_in_r²SCAN_eV": -4.76}], "in_r²SCAN": {"bader_charge_without_and_with_the_hole_e": [-2.0, -1.65], "species'_gain_of_bader_electrons_with_the_hole": 0.44, "correction_for_the_hole's_images_already_included_eV": 0.0}}, {"line": "Ti 2p3/2", "atom": "Ti2", "which_is": "surface Ti bonded to 8 Si, and to N of the species", "atoms_like_it_with_itself": 1, "bond_lengths_ang": {"Si": "2.51 to 2.96", "species N": [2.53]}, "height_over_the_clean_face's_outermost_heavy_atom_ang": -0.1, "binding_energy_eV": {"r²SCAN": 453.81, "RPBE": 453.82, "PBEsol": 453.8}, "shifts": [{"from": "the substrate's own line", "eV": {"r²SCAN": 0.45, "RPBE": 0.43, "PBEsol": 0.44}, "initial-state_part_in_r²SCAN_eV": 0.84, "final-state_part_in_r²SCAN_eV": -0.39}], "in_r²SCAN": {"bader_charge_without_and_with_the_hole_e": [1.22, 0.82], "correction_for_the_hole's_images_already_included_eV": 0.0}}, {"line": "Si 2p3/2", "atom": "Si3", "which_is": "surface Si bonded to 4 Ti and 3 Si, and to N of the species", "atoms_like_it_with_itself": 1, "bond_lengths_ang": {"Ti": [2.51, 2.55, 2.8, 2.92], "Si": [2.58, 2.59, 2.6], "species N": [1.83]}, "height_over_the_clean_face's_outermost_heavy_atom_ang": -0.1, "binding_energy_eV": {"r²SCAN": 99.85, "RPBE": 99.88, "PBEsol": 99.96}, "shifts": [{"from": "the substrate's own line", "eV": {"r²SCAN": 0.88, "RPBE": 0.8, "PBEsol": 0.8}, "initial-state_part_in_r²SCAN_eV": 0.83, "final-state_part_in_r²SCAN_eV": 0.05}], "in_r²SCAN": {"bader_charge_without_and_with_the_hole_e": [0.23, -0.32], "correction_for_the_hole's_images_already_included_eV": 0.0}}, {"line": "Ti 2p3/2", "atom": "Ti4", "which_is": "surface Ti bonded to 7 Si, and to N of the species", "atoms_like_it_with_itself": 1, "bond_lengths_ang": {"Si": "2.48 to 2.82", "species N": [2.44]}, "height_over_the_clean_face's_outermost_heavy_atom_ang": -0.1, "binding_energy_eV": {"r²SCAN": 453.74, "RPBE": 453.76, "PBEsol": 453.73}, "shifts": [{"from": "the substrate's own line", "eV": {"r²SCAN": 0.39, "RPBE": 0.36, "PBEsol": 0.37}, "initial-state_part_in_r²SCAN_eV": 0.71, "final-state_part_in_r²SCAN_eV": -0.32}], "in_r²SCAN": {"bader_charge_without_and_with_the_hole_e": [1.22, 0.82], "correction_for_the_hole's_images_already_included_eV": 0.0}}, {"line": "Si 2p3/2", "atom": "Si5", "which_is": "surface Si bonded to 2 Si and 3 Ti, and to N of the species", "atoms_like_it_with_itself": 1, "bond_lengths_ang": {"Si": [2.43, 2.45], "Ti": [2.54, 2.63, 2.65], "species N": [1.84]}, "height_over_the_clean_face's_outermost_heavy_atom_ang": -0.1, "binding_energy_eV": {"r²SCAN": 99.77, "RPBE": 99.82, "PBEsol": 99.9}, "shifts": [{"from": "the substrate's own line", "eV": {"r²SCAN": 0.8, "RPBE": 0.74, "PBEsol": 0.75}, "initial-state_part_in_r²SCAN_eV": 0.76, "final-state_part_in_r²SCAN_eV": 0.04}], "in_r²SCAN": {"bader_charge_without_and_with_the_hole_e": [0.11, -0.49], "correction_for_the_hole's_images_already_included_eV": 0.0}}], "agreement_of_the_functionals": {"shifts_whose_sign_they_agree_on": 5, "shifts_whose_sign_they_disagree_on": 0, "their_mean_span": "0.10 eV, or 9% of the shifts' mean size"}, "clean_face's_top_atoms'_binding_energies_in_r²SCAN_eV": ["Si bonded to 2 Si and 4 Ti, 0.1 Å deep: 99.04", "Ti bonded to 8 Si, 0.1 Å deep: 453.74", "Ti bonded to 10 Si, 2.2 Å deep: 453.35", "Ti bonded to 10 Si, 2.1 Å deep: 453.68", "Si bonded to 2 Si and 5 Ti, 2.2 Å deep: 99.11"], "structure": {"about": "In Å, with z along the outward normal. The atoms with lines are numbered, and the rest of the species and the slab's nearest atoms follow.", "cell_ang": [[12.547, 0.0, 0.0], [-1.763, 12.492, 0.0], [0.0, 0.0, 19.0]], "atoms": ["N1 0.00 0.00 0.00", "Ti2 -1.80 1.55 -0.88", "Si3 1.10 1.19 -0.85", "Ti4 1.65 -1.55 -0.91", "Si5 -1.20 -1.04 -0.93", "H -0.02 -0.01 1.02", "Si -1.33 0.24 -3.00", "Si -3.63 -0.79 -0.81", "Si 1.31 -0.24 -2.98", "Ti 0.45 2.30 -3.00", "Si -2.27 2.87 -2.96", "Ti -0.44 -2.40 -2.94", "Ti 2.83 3.06 -0.86", "Si 2.26 -2.87 -3.01", "Si 2.59 -3.95 -0.86", "Si 0.02 3.55 -0.78", "Si 3.56 0.34 -0.77", "Ti -2.64 -3.23 -0.86", "Si 4.39 -2.03 -0.79", "Si -4.49 2.26 -0.87", "Si -2.68 4.22 -0.80", "Si 0.05 -3.87 -0.84", "Si -3.17 -1.88 -2.98", "Si 3.22 1.73 -2.97", "Ti -4.02 0.74 -2.92", "Ti 4.05 -0.82 -3.01"]}, "run_times": ["the ground state of a slab in VASP, in PBEsol and then RPBE and then r²SCAN (98 atoms): 2,208 s on 16 vCPUs (AMD EPYC).", "a core hole of a slab in VASP, in PBEsol and then RPBE and then r²SCAN, 5 runs (98 atoms): 2,302 to 4,200 s each on 16 vCPUs (AMD EPYC, Intel Xeon)."]}